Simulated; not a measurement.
{"formula": "Sr8Cu2Au", "space_group": "C2/m", "property": "Mössbauer parameters", "of": {"nucleus": "197Au"}, "method": {"name": "r²SCAN", "program": "dft", "known_error": "Those of linear gold(I) were 11 to 38% too small, and those of square-planar gold(III) up to 1.9 mm/s off, most of all where the measured one is near zero."}, "notes": ["Spin–orbit coupling is left out, which can move the gradients at and beside Au. In our tests it moved some heavy elements' by next to nothing, and Bi's in Bi₂Se₃ by over half.", "Where the asymmetry is near 1, the signs and Vzz's axis say little.", "The line was fitted to shifts from −1.47 to +2.45 mm/s, so one outside that range may be further off."], "caution": "The crystal's structure or ground state is in some doubt; see the notes after the results.", "structure": {"cell": {"a": 15.156, "b": 8.821, "c": 7.581, "beta": 108.51}, "sites": [["Sr", "4i", 0.1272, 0, 0.7516], ["Sr", "4i", 0.3765, 0, 0.2523], ["Sr", "8j", 0.1277, 0.2452, 0.2558], ["Cu", "4i", 0.2546, 0, 0.5055], ["Au", "2a", 0, 0, 0]], "relaxed_in": "r²SCAN", "starting_structure": "a calculated one from the Alexandria database"}, "values": {"sites": {"Au": {"isomer_shift_mm_per_s": null, "quadrupole_splitting_mm_per_s": -0.21, "Vzz_1e21_V_per_m2": -1.82, "asymmetry": 0.86, "Vzz_axis": "along b"}}}, "ground_state": {"method": "r²SCAN", "program": "dft", "energy_above_hull_meV_per_atom": null, "magnetic_order": "none", "kind_of_order_is_decided_in_this_method": false}, "notes_on_the_results": {"notes": ["The parameters are for atoms at rest. Velocities are for the γ ray of 77.3 keV. The splitting has the sign of eQVzz, for the ground level's tabulated quadrupole moment Q of +547 mb (Stone, IAEA, INDC(NDS)-0833, 2021).", "At Au the isomer shift comes out as +8.61 mm/s.", "At Au, a coarser mesh of k-points changes the quadrupole splitting by 0.03 mm/s.", "By Löwdin's projections in the DFT code, Au's d orbitals hold 9.68 electrons, and dxy + dx²−y² − (dxz + dyz)/2 − dz² is 0.00, with z along the axis of Vzz. These counts move charge from anions to cations, so they compare only between sites with like neighbours, and to about 0.03 electron. A positive imbalance makes Vzz more positive, but uneven p orbitals, which aren't counted, often outweigh it.", "The isomer shift is against a source in Pt, from the density at the nucleus by a straight line that is fitted to the measured shifts of 12 sites. It misses those by nearly a fifth of their range, so the shift isn't given as a value.", "The remaining notes are on the crystal's structure and ground state.", "The crystal's relaxation moved far from the starting structure.", "We don't give the energy above the hull, which is in doubt."]}, "run_times": {"this_property": ["r²SCAN single point with electric field gradients (11 atoms, 432 k-points): 2.6 min on 4 vCPUs (Intel Xeon).", "r²SCAN single point with electric field gradients on a coarser k-mesh as a check (11 atoms, 196 k-points): 3.5 min on 4 vCPUs (Intel Xeon).", "r²SCAN single point (11 atoms, 196 k-points): 20 s on 16 vCPUs (AMD EPYC).", "Together these used 30 vCPU-minutes."]}}